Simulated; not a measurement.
{"formula": "BaZr3O4F6", "space_group": "Fm-3m", "property": "band gap under pressure", "method": {"name": "r²SCAN, from cells of slightly less and more volume with the shape and atoms relaxed, at 0 K", "program": "dft", "known_error": "In our tests of r²SCAN on nine mostly stiff crystals without moments, the gap's dE/d ln V was on average 1.0 eV from the measured one and its dE/dP 7 meV per GPa, though a soft crystal's error per GPa can be many times that."}, "notes": ["The remaining notes are on the crystal's structure and ground state.", "The gap in r²SCAN is typically 20 to 30% too narrow, by our tests."], "values": {"gap_slope_with_pressure_meV_per_GPa": 22.8, "gap_slope_with_log_volume_eV": -3.81, "least_direct_gap_slope_with_log_volume_eV": -3.95, "hydrostatic_bulk_modulus_GPa": 167}, "structure": {"cell": {"a": 11.033}, "sites": [["Ba", "8c", 0.25, 0.25, 0.25], ["Zr", "24e", 0.2791, 0, 0], ["O", "32f", 0.3864, 0.3864, 0.3864], ["F", "48h", 0, 0.1645, 0.1645]], "relaxed_in": "r²SCAN", "starting_structure": "a guess, made by putting other elements into another crystal's structure, and relaxing or resizing it with learned potentials"}, "ground_state": {"method": "r²SCAN", "program": "dft", "energy_above_hull_meV_per_atom": 0, "band_gap_eV": 4.96, "magnetic_order": "none"}, "notes_on_the_results": {"notes": ["With 2% less and more volume (steps of 0.02 in ln V), and the shape and atoms relaxed, the pressure changes by +3.50 and −3.19 GPa, which is a bulk modulus of 167 GPa.", "The r²SCAN gap changes by +77 meV when squeezed and by −76 meV when stretched, so dE/d ln V is −3.81 eV and dE/dP is 22.8 meV per GPa.", "The least direct gap changes by +80 meV when squeezed and by −78 meV when stretched, so its dE/d ln V is −3.95 eV and its dE/dP is 23.6 meV per GPa."]}, "run_times": {"this_property": ["r²SCAN relaxation in a fixed cell, 3 runs (28 atoms, 5×5×5 k-mesh): from 8 s (2 steps) to 11 s (4 steps) on 16 vCPUs (AMD EPYC), summing to 29 s.", "r²SCAN single point with band energies, 3 runs (28 atoms, 3×3×3 k-mesh, bands at 10 k-points): 12 to 15 s each on 4 vCPUs (AMD EPYC), summing to 42 s.", "Together these used 11 vCPU-minutes."]}}